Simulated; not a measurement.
{"formula": "InNbO4", "space_group": "Pnc2", "property": "Seebeck coefficient against doping and temperature", "of": {"carriers": "holes"}, "method": {"name": "Boltzmann equation at a constant relaxation time, on HSE06's bands with spin–orbit coupling, as our own script fitted them to its levels and r²SCAN's", "program": "The DFT code and BoltzTraP2 26.3.1", "known_error": "In our only tests with gaps over 1 eV in r²SCAN, on three oxides and TiCoSb, whose gaps reach 2.2 eV, it fell short of all 14 measured coefficients, typically by a third."}, "notes": ["BoltzTraP2 interpolated the bands from 239 k-points that symmetry leaves distinct, and misses further points near the edges by about 1 meV.", "Each mass is that of one parabolic band with as many holes and the same conductivity or Seebeck coefficient.", "The values without an axis are for grains of all orientations side by side.", "While one sign of carrier conducts, the coefficient depends on how the relaxation time changes with energy, and not on its length. The second set of values has scattering in proportion to the density of states, which in doped crystals missed measurements by more, nearly always falling short, and sometimes had the wrong sign.", "Doping only moves the Fermi level in the static crystal's bands, which is crude at 10²¹ per cm³. Phonon drag and polarons are left out, and whether the crystal can be so doped or so heated isn't calculated.", "The remaining notes are on the crystal's structure and ground state.", "In a wide-gap oxide of Ti, V, Nb, Ta, Mo or W, the gap in r²SCAN is typically 0 to 15% below the measured edge of absorption, by our tests."], "caution": "Some of these results are doubtful; see the notes after them.", "values": {"net_doping_per_cm3": [1e+18, 1e+19, 1e+20, 1e+21], "seebeck_coefficient_microvolt_per_K": {"300 K": [669, 471, 276, 104], "600 K": [757, 558, 361, 174], "900 K": [814, 616, 418, 226]}, "seebeck_coefficient_with_scattering_by_density_of_states_microvolt_per_K": {"300 K": [602, 405, 216, 61], "600 K": [695, 497, 300, 113], "900 K": [750, 551, 353, 160]}, "seebeck_coefficient_by_axis_microvolt_per_K": {"a": {"300 K": [657, 459, 263, 88], "600 K": [752, 554, 357, 176], "900 K": [822, 624, 427, 239]}, "b": {"300 K": [707, 510, 318, 160], "600 K": [830, 632, 434, 244], "900 K": [875, 677, 479, 282]}, "c": {"300 K": [671, 473, 278, 102], "600 K": [744, 546, 348, 154], "900 K": [790, 592, 393, 198]}}, "conductivity_over_relaxation_time_1e18_per_ohm_m_s": {"300 K": [0.015, 0.15, 1.4, 13], "600 K": [0.011, 0.11, 1.1, 9.6], "900 K": [0.008, 0.079, 0.79, 7.2]}, "conductivity_over_relaxation_time_by_axis_1e18_per_ohm_m_s": {"a": {"300 K": [0.015, 0.15, 1.4, 11], "600 K": [0.01, 0.1, 0.99, 8.4], "900 K": [0.0074, 0.073, 0.73, 6.6]}, "b": {"300 K": [0.0032, 0.032, 0.33, 3.8], "600 K": [0.0039, 0.039, 0.4, 4.2], "900 K": [0.004, 0.04, 0.4, 4.0]}, "c": {"300 K": [0.026, 0.26, 2.6, 23], "600 K": [0.019, 0.19, 1.9, 16], "900 K": [0.013, 0.13, 1.2, 11]}}, "fermi_level_below_the_valence_band_top_eV": {"300 K": [-0.13, -0.07, -0.01, 0.08], "600 K": [-0.33, -0.22, -0.09, 0.04], "900 K": [-0.57, -0.39, -0.21, -0.02]}, "conductivity_mass_in_electron_masses": {"300 K": [1.9, 1.9, 2.0, 2.2], "600 K": [2.6, 2.6, 2.6, 2.9], "900 K": [3.5, 3.5, 3.6, 3.9]}, "seebeck_mass_in_electron_masses": {"300 K": [3.9, 3.9, 3.9, 3.8], "600 K": [3.8, 3.8, 3.8, 3.8], "900 K": [4.0, 4.0, 4.0, 4.0]}, "highest_power_factor_over_relaxation_time_1e10_W_per_m_K2_s": {"300 K": 16, "600 K": 29, "900 K": 37}, "doping_at_that_power_factor_per_cm3": {"300 K": 5e+20, "600 K": 1e+21, "900 K": 1e+21}, "seebeck_coefficient_at_that_power_factor_microvolt_per_K": {"300 K": 154, "600 K": 174, "900 K": 226}, "gap_of_these_bands_eV": 4.86}, "structure": {"cell": {"a": 5.2, "b": 4.831, "c": 5.808}, "sites": [["In", "2a", 0, 0, 0], ["Nb", "2b", 0.5, 0, 0.3729], ["O", "4c", 0.1947, 0.2097, 0.2873], ["O", "4c", 0.3434, 0.7424, 0.5695]], "relaxed_in": "r²SCAN", "starting_structure": "a guess, made by putting other elements into a known structure and scaling its cell"}, "ground_state": {"method": "r²SCAN", "program": "dft", "energy_above_hull_meV_per_atom": 24, "magnetic_order": "none"}, "notes_on_the_results": {"notes": ["The bands are r²SCAN's, corrected by a fit to HSE06's own levels at 42 k-points. Near the edges the fit misses a point that is left out of it by about 6 meV, on average.", "The bands have a gap of 4.86 eV, against a gap of 3.80 eV in r²SCAN with spin–orbit coupling.", "Within 0.3 eV of their top, the valence bands have maxima at a point near k = (0.24, 0, 0) (2 valleys), at a point near k = (0.19, 0.15, 0.5) (4 valleys, 0.17 eV lower), at the zone-boundary point k = (0, 0.5, 0) (one valley, in one spin–orbit branch, 0.24 eV lower), at a point near k = (0.22, 0, 0.5) (2 valleys, in one spin–orbit branch, 0.26 eV lower) and further off at other points. Here k is in the reciprocal axes of the conventional cell. Valleys with a barrier of under 15 meV between them count as one. Where the coupling parts the spins, a valley that is named for a point may lie beside it.", "The highest power factor is sought among the dopings of 10¹⁷ to 10²¹ per cm³ that give the coefficient the carriers' own sign, and leave the Fermi level within 0.5 eV of the gap. At 600 and 900 K it is still rising at one of those limits.", "The remaining notes are on the crystal's structure and ground state.", "The crystal lies 24 meV per atom above another structure of this formula, a measured one (COD 1524100) in space group P2/c."]}, "run_times": {"this_property": ["r²SCAN+SOC single point with band energies, 5 runs (12 atoms, 72 k-points): from 10 s (bands at 12 k-points) to 25 s (bands at 103 k-points) on 16 vCPUs (AMD EPYC), summing to 92 s.", "Gaussian-process model of a hybrid's correction to the bands, 3 runs: 2 to 3 s each on 4 vCPUs (AMD EPYC), summing to 8 s.", "HSE06+SOC single point with band energies, 2 runs (12 atoms, 36 k-points, light settings): 91 s (bands at 12 k-points) and 1.8 min (bands at 18 k-points) on 16 vCPUs (AMD EPYC).", "BoltzTraP2, band interpolation and Boltzmann transport (12 atoms, 26 bands, 239 irreducible k-points): 9 s on 4 vCPUs (AMD EPYC).", "BoltzTraP2, band interpolation and search for valleys (12 atoms, 26 bands, 239 irreducible k-points): 3 s on 4 vCPUs (AMD EPYC).", "Together these used 79 vCPU-minutes."]}}